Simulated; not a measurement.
{"material": "P4/mmm TaRu(110) on P-3m1 TiTe₂(0001)", "family": "joints between two conductors", "design": {"substrate": "TiTe2", "film": "TaRu", "fit": 1}, "method": "One abrupt interface between two stoichiometric slabs in vacuum, at 0 K, with the film strained to the substrate. Indices are on the axes of each space group's standard setting. Each crystal was relaxed beforehand in r²SCAN+rVV10 in VASP. The learned potential PET-MAD ranked its faces and endings, and with D3 chose the arrangement, and but for magnetic metals and some other magnets set the film's thinning and inner displacements and each slab's far face, which DFT holds as they are. r²SCAN+rVV10 in our DFT code (PAW, 480 eV, dipole correction) relaxed up to 6 Å on each side of the interface, and the same atoms of each slab alone, for up to three pairs of endings. The values are those of the pair with the highest work of separation less the cost of its two cuts, which is the potential's less what the bare slabs gain in DFT.", "check_against_measurements": {"summary": "The works were compared with published values for 30 pairs. The 6 pairs of solid elements, whose values rest on estimated surface energies, were 0.27 J/m² off (root mean square), but the 24 of a metal on a carbide, nitride or boride, mostly measured as liquid drops and then raised by 28% (the median by which the solid metals' calculated surface energies exceed their liquids' measured surface tensions), were 1.3 J/m² too high on average, and their differences hardly beat predicting none (1.15 against 1.26 J/m²). The work functions of 41 faces, nearly all of elements, were 0.31 eV off, and 0.11 eV too low on average. Works between other compounds, and the distance, are unchecked. About a fifth of the library was added after this comparison: most of its magnets, ordered alloys and semimetals, every crystal of over 24 atoms, and those with Pr, Nd or a noble gas.", "properties": {"work of separation": {"bar": "missed, with an error in a change of 1.18 J/m², against a bar of 0.45 and 1.44 for predicting no change", "least_change_taken_as_resolved": "1.45 J/m²"}, "contact potential": {"bar": "missed, with an error in a change of 0.41 eV, against a bar of 0.30 and 0.82 for predicting no change", "least_change_taken_as_resolved": "0.45 eV"}}}, "warnings": ["Nothing tests whether the two crystals would react, or whether this interface could be grown. Other faces, endings or oxygen contents can give very different values."], "substrate": {"formula": "TiTe2", "space_group": "P-3m1", "lattice_lengths_A": [3.782, 3.782, 6.66], "face": "(0001)", "cells_in_the_ending": 1, "outer_planes_before_relaxing": "Te, Ti at 1.7 Å", "bare_work_function_eV": 5.01}, "film": {"formula": "TaRu", "space_group": "P4/mmm", "lattice_lengths_A": [3.042, 3.042, 3.378], "face": "(110)", "cells_in_the_ending": 1, "outer_planes_before_relaxing": "TaRu, TaRu at 2.2 Å", "note": "The lattice lengths are the unstrained crystal's, and the bare levels the strained film's.", "bare_work_function_eV": 4.72}, "fit": "6 cells of TaRu(110) on 7 of TiTe₂(0001), with [001] along [1-100], in 86.7 Å² and 114 atoms; the film is strained by +2.6% and −3.0% in the plane and +0.9% along its normal", "values": {"work_of_separation_J_per_m2": 1.77, "shortest_distance_across_A": 2.6, "contact_potential_eV": -0.29}, "standard_errors": {}, "definitions": {"work_of_separation_J_per_m2": "The energy to part the interface into two relaxed slabs, with the film still strained.", "shortest_distance_across_A": "The shortest distance between an atom of the substrate and one of the film.", "contact_potential_eV": "The film's work function less the substrate's, on the bare faces that join."}, "search": ["the learned potential PET-MAD, with D3's dispersion, relaxed 32 placings, and has a work of separation of 2.13 J/m² for this one", "TiTe₂ ends, before relaxing and in one cell of its face, in Te, Ti at 1.7 Å", "TaRu ends, before relaxing and in one cell of its face, in TaRu, TaRu at 2.2 Å"], "other_endings": [], "bonding": "shortest distance across 2.60 Å (Ru–Te, the film's atom first); contacts within 1.17 times their covalent radii and 0.7 Å of both atoms' shortest: Ru–Te 8.1 per nm² at 2.60–3.24 Å, Ta–Te 12.7 per nm² at 2.81–3.29 Å", "structure": {"cell_A": [[0.0, 6.551, 0.0], [-13.238, -3.276, 0.0], [0.0, 0.0, 38.4]], "symbols": "Te Ti Te Te Ti Te Te Ti Te Te Ti Te Te Ti Te Te Ti Te Te Ti Te Te Ti Te Te Ti Te Te Ti Te Te Ti Te Te Ti Te Te Ti Te Te Ti Te Ta Ru Ta Ru Ta Ru Ta Ru Ta Ru Ta Ru Ta Ru Ta Ru Ta Ru Ta Ru Ta Ru Ta Ru Ta Ru Ta Ru Ta Ru Ta Ru Ta Ru Ta Ru Ta Ru Ta Ru Ta Ru Ta Ru Ta Ru Ta Ru Ta Ru Ta Ru Ta Ru Ta Ru Ta Ru Ta Ru Ta Ru Ta Ru Ta Ru Ta Ru Ta Ru Ta Ru", "substrate_atoms": 42, "positions_from_the_learned_potential_A": [[-9.46, 1.09, 7.57], [-11.36, -0.01, 9.29], [-11.35, 2.18, 10.99], [-9.44, 1.09, 14.11], [-11.36, 0.0, 15.67], [-11.3, 2.1, 17.52], [-5.68, 1.09, 7.57], [-7.58, -0.01, 9.29], [-7.57, 2.18, 10.99], [-5.71, 1.04, 14.15], [-7.63, -0.04, 15.83], [-7.42, 2.09, 17.58], [-7.57, 4.36, 7.57], [-9.47, 3.26, 9.29], [-9.46, -1.09, 10.99], [-7.59, 4.36, 14.12], [-9.4, 3.23, 15.84], [-9.63, -1.17, 17.57], [-1.9, 1.09, 7.57], [-3.79, -0.01, 9.29], [-3.79, 2.18, 10.99], [-1.91, 1.06, 14.18], [-3.84, 0.03, 15.9], [-3.72, 2.28, 17.5], [-3.79, 4.36, 7.57], [-5.68, 3.26, 9.29], [-5.68, -1.09, 10.99], [-3.81, 4.43, 14.1], [-5.67, 3.27, 15.69], [-5.75, -1.19, 17.53], [-11.35, -2.19, 7.57], [-0.01, 6.54, 9.29], [-0.01, 2.18, 10.99], [-11.32, -2.24, 14.15], [-13.22, -3.24, 15.9], [-0.05, 2.3, 17.48], [-0.01, 4.36, 7.57], [-1.9, 3.26, 9.29], [-1.9, 5.46, 10.99], [-13.23, 1.16, 14.09], [-1.9, 3.32, 15.67], [-1.9, 5.46, 17.53], [-10.78, 0.18, 30.83], [-8.57, -1.45, 30.64], [-12.99, 0.18, 28.65], [-10.78, -1.46, 28.58], [-10.78, 0.18, 26.4], [-12.98, -1.46, 26.42], [-13.0, 0.18, 24.16], [-10.78, -1.46, 24.25], [-10.79, 0.19, 22.06], [-12.97, -1.61, 22.07], [-13.01, 0.09, 20.05], [-10.77, -1.46, 20.1], [-6.36, 0.18, 30.83], [-4.16, 5.1, 30.64], [-8.57, 0.18, 28.65], [-6.36, -1.46, 28.58], [-6.36, 0.18, 26.4], [-8.57, -1.46, 26.42], [-8.58, 0.19, 24.26], [-6.36, -1.45, 24.25], [-6.38, 0.2, 22.05], [-8.57, -1.44, 22.09], [-8.54, 0.21, 19.77], [-6.41, -1.43, 20.09], [-1.95, 0.18, 30.83], [-12.98, 1.82, 30.64], [-4.16, 0.18, 28.65], [-1.95, 5.09, 28.58], [-1.95, 0.18, 26.4], [-4.16, 5.09, 26.42], [-4.17, 0.18, 24.3], [-1.95, 5.11, 24.26], [-1.95, 0.17, 22.07], [-4.18, 5.25, 22.08], [-4.14, 0.17, 19.54], [-1.95, 5.13, 20.12], [-10.78, 3.46, 30.83], [-8.57, 1.82, 30.64], [-12.99, -3.09, 28.65], [-10.78, 1.82, 28.58], [-10.78, 3.46, 26.4], [-12.98, 1.82, 26.42], [-12.97, -3.1, 24.3], [-10.78, 1.83, 24.25], [-10.77, 3.47, 22.03], [-12.97, 1.96, 22.08], [-13.02, -3.13, 19.49], [-10.75, 1.85, 20.09], [-6.36, 3.46, 30.83], [-4.16, 1.82, 30.64], [-8.57, 3.46, 28.65], [-6.36, 1.82, 28.58], [-6.36, 3.46, 26.4], [-8.57, 1.82, 26.42], [-8.56, 3.46, 24.27], [-6.37, 1.82, 24.25], [-6.34, 3.47, 22.07], [-8.58, 1.86, 22.08], [-8.59, 3.49, 19.74], [-6.34, 1.82, 20.11], [-1.95, 3.46, 30.83], [-12.98, -1.45, 30.64], [-4.16, 3.46, 28.65], [-1.95, 1.82, 28.58], [-1.95, 3.46, 26.4], [-4.16, 1.82, 26.42], [-4.14, 3.45, 24.17], [-1.95, 1.78, 24.26], [-1.96, 3.44, 22.09], [-4.17, 1.67, 22.08], [-4.14, 3.38, 20.04], [-1.96, 1.71, 20.14]], "relaxed_positions_A": [[-9.46, 1.09, 7.57], [-11.36, -0.01, 9.29], [-11.35, 2.18, 10.99], [-9.47, 1.1, 14.19], [-11.4, 0.02, 15.76], [-11.33, 2.14, 17.58], [-5.68, 1.09, 7.57], [-7.58, -0.01, 9.29], [-7.57, 2.18, 10.99], [-5.74, 1.08, 14.2], [-7.63, -0.03, 15.88], [-7.44, 2.12, 17.65], [-7.57, 4.36, 7.57], [-9.47, 3.26, 9.29], [-9.46, -1.09, 10.99], [-7.59, 4.37, 14.19], [-9.44, 3.26, 15.88], [-9.64, -1.15, 17.64], [-1.9, 1.09, 7.57], [-3.79, -0.01, 9.29], [-3.79, 2.18, 10.99], [-1.91, 1.09, 14.2], [-3.84, 0.1, 15.93], [-3.75, 2.3, 17.61], [-3.79, 4.36, 7.57], [-5.68, 3.26, 9.29], [-5.68, -1.09, 10.99], [-3.81, 4.46, 14.19], [-5.66, 3.29, 15.77], [-5.74, -1.14, 17.59], [-11.35, -2.19, 7.57], [-0.01, 6.54, 9.29], [-0.01, 2.18, 10.99], [-11.33, -2.19, 14.19], [-13.23, -3.17, 15.93], [-0.07, 2.3, 17.61], [-0.01, 4.36, 7.57], [-1.9, 3.26, 9.29], [-1.9, 5.46, 10.99], [-13.26, 1.19, 14.18], [-1.91, 3.3, 15.76], [-1.91, 5.48, 17.54], [-10.76, 0.14, 30.9], [-8.56, -1.49, 30.7], [-12.97, 0.14, 28.72], [-10.76, -1.5, 28.64], [-10.76, 0.14, 26.47], [-12.97, -1.5, 26.49], [-13.08, 0.14, 24.19], [-10.77, -1.51, 24.34], [-10.84, 0.15, 22.16], [-12.94, -1.7, 22.18], [-13.05, 0.11, 20.25], [-10.81, -1.52, 20.16], [-6.35, 0.14, 30.9], [-4.14, 5.06, 30.7], [-8.56, 0.14, 28.72], [-6.35, -1.5, 28.64], [-6.35, 0.14, 26.47], [-8.56, -1.5, 26.49], [-8.58, 0.15, 24.32], [-6.36, -1.51, 24.34], [-6.4, 0.15, 22.13], [-8.57, -1.48, 22.17], [-8.55, 0.18, 19.87], [-6.49, -1.44, 20.12], [-1.94, 0.14, 30.9], [-12.97, 1.78, 30.7], [-4.15, 0.14, 28.72], [-1.94, 5.05, 28.64], [-1.94, 0.14, 26.47], [-4.15, 5.05, 26.49], [-4.19, 0.13, 24.35], [-1.94, 5.2, 24.34], [-1.94, 0.12, 22.12], [-4.19, 5.25, 22.13], [-4.11, 0.16, 19.71], [-1.93, 5.09, 20.11], [-10.76, 3.42, 30.9], [-8.56, 1.78, 30.7], [-12.97, -3.14, 28.72], [-10.76, 1.78, 28.64], [-10.76, 3.41, 26.47], [-12.97, 1.78, 26.49], [-12.93, -3.15, 24.35], [-10.75, 1.78, 24.33], [-10.72, 3.43, 22.14], [-12.93, 1.97, 22.14], [-13.0, -3.11, 19.7], [-10.66, 1.83, 20.12], [-6.35, 3.42, 30.9], [-4.14, 1.78, 30.7], [-8.56, 3.41, 28.72], [-6.35, 1.78, 28.64], [-6.35, 3.41, 26.47], [-8.56, 1.78, 26.49], [-8.53, 3.42, 24.32], [-6.35, 1.77, 24.33], [-6.27, 3.43, 22.15], [-8.54, 1.81, 22.14], [-8.57, 3.46, 19.86], [-6.26, 1.76, 20.16], [-1.94, 3.42, 30.9], [-12.97, -1.49, 30.7], [-4.15, 3.41, 28.72], [-1.94, 1.78, 28.64], [-1.94, 3.41, 26.47], [-4.15, 1.78, 26.49], [-4.03, 3.41, 24.2], [-1.94, 1.58, 24.33], [-1.94, 3.4, 22.26], [-4.17, 1.58, 22.18], [-4.05, 3.38, 20.24], [-1.94, 1.67, 20.17]], "largest_force_eV_per_A": 0.052}, "run_times": ["structure search with the learned potential PET-MAD and D3 (114 atoms): 155 s on 16 vCPUs (AMD EPYC).", "r²SCAN+rVV10 relaxation of a slab in our DFT code, 3 runs (42 to 114 atoms): 57 to 893 s each on 16 vCPUs (AMD EPYC, Intel Xeon).", "r²SCAN+rVV10 single point of a slab in our DFT code (114 atoms): 597 s on 60 vCPUs (AMD EPYC).", "r²SCAN+rVV10 single point of a slab in our DFT code, 2 runs (42 to 72 atoms): 80 to 245 s each on 16 vCPUs (AMD EPYC, Intel Xeon)."]}